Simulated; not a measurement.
{"formula": "CsCrP2TeS6", "space_group": "C2", "property": "effective masses", "method": {"name": "r²SCAN+rVV10 without spin–orbit coupling or phonons, as the bare bands' conductivity masses, averaged over each edge's carriers at 300 K", "program": "The DFT code and BoltzTraP2 26.3.1"}, "notes": ["A carrier's mass is the harmonic mean over directions.", "The distance to the next band is the least at one k-point, among the states within 0.1 eV of the edge.", "Spin–orbit coupling on its heavy atoms can change the masses markedly.", "The moments are held in their order, which a real crystal may have lost at 300 K. Another order, even of nearly the same energy, can halve or double a heavy mass.", "Values are capped at 50 mₑ. A heavier mass is only rough, and the interpolation's noise can make it far too light.", "The remaining notes are on the crystal's structure and ground state.", "Without a U, the gap in r²SCAN+rVV10 of a compound with moments on an open d shell can be several times too narrow.", "r²SCAN+rVV10 can choose the wrong magnetic order, or give one to a crystal that really has none."], "caution": "Some of these results are doubtful; see the notes after them.", "values": {"electron_mass_mₑ": 5.3, "electron_masses_by_direction_mₑ": {"along b": 2.2, "along a": 9.3, "normal to the ab plane": "over 50"}, "electron_density_of_states_mass_mₑ": 6.6, "effective_density_of_conduction_states_at_300_K_per_cm3": 4.3e+20, "distance_to_the_next_conduction_band_of_its_spin_eV": 0.02, "hole_mass_mₑ": 2.0, "hole_masses_by_direction_mₑ": {"along a": 1.1, "along b": 2.0, "normal to the ab plane": 9.1}, "hole_density_of_states_mass_mₑ": 2.3, "effective_density_of_valence_states_at_300_K_per_cm3": 8.7e+19, "distance_to_the_next_valence_band_of_its_spin_eV": 0.17}, "structure": {"cell": {"a": 8.987, "b": 9.482, "c": 7.18, "beta": 96.65}, "sites": [["Cs", "2a", 0, 0, 0], ["Cr", "2b", 0, 0.6317, 0.5], ["P", "4c", 0.2103, 0.2809, 0.5776], ["Te", "2b", 0, 0.1108, 0.5], ["S", "4c", 0.1488, 0.6625, 0.2411], ["S", "4c", 0.1454, 0.4586, 0.7011], ["S", "4c", 0.1743, 0.8039, 0.6485]], "relaxed_in": "r²SCAN+rVV10", "starting_structure": "a calculated one from the Open Quantum Materials Database"}, "ground_state": {"method": "r²SCAN+rVV10", "program": "dft", "energy_above_hull_meV_per_atom": 47, "magnetic_order": "antiferromagnetic"}, "notes_on_the_results": {"notes": ["Electrons: 2.23 mₑ along b, 9.30 along a and 150 normal to the ab plane, with a harmonic mean of 5.34. Their density-of-states mass, with all bands and valleys, is 6.61 mₑ. At the edge's own wavevector, the next band of its spin lies 0.10 eV higher. Among the states within 0.1 eV of the edge, that vertical distance falls to about 0.02 eV.", "HSE06 puts a band edge in another valley, so the masses may differ from these.", "The magnetic cell is twice as large as the crystal's primitive cell. That folds the bands, so the next band can be the same one, brought from another wavevector."], "on_the_method": {"known_error": "We have no test on magnets or on bands as narrow as its electrons', whose masses depend strongly on the functional, and whose real carriers often hop as small polarons."}}, "run_times": {"this_property": ["r²SCAN+rVV10 single point with band energies, 6 runs (22 atoms, 72 k-points, spin-polarised): from 27 s (bands at 1 k-point) to 4.2 min (bands at 320 k-points) on 16 vCPUs (Intel Xeon), summing to 14 min.", "BoltzTraP2, band interpolation and Boltzmann transport (22 atoms, 18 bands, 482 irreducible k-points): 6 s on 4 vCPUs (AMD EPYC).", "Together these used 3.8 vCPU-hours."]}}